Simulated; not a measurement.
{"material": "A free film of tetragonal (P4₂/nmc) ZrO2 with (110) faces, 6 layers of cations thick, at its crystal's own lattice, with 1 × (NH3 taken up) on each face of the cell", "series": ["A free film of tetragonal (P4₂/nmc) ZrO2 with (110) faces, 6 layers of cations thick, at its crystal's own lattice, with both faces ended alike. What changes is the ending.", "A free film of a compound in the phase tetragonal (P4₂/nmc) with (110) faces, 6 layers of cations thick, at its crystal's own lattice, with 1 × (NH3 taken up) on each face of the cell. What changes is the compound.", "A free film of ZrO2 with faces that come from the fluorite cube's {100}, 6 layers of cations thick, at its crystal's own lattice, with 1 × (NH3 taken up) on each face of the cell. What changes is the phase and its face.", "A free film of tetragonal (P4₂/nmc) ZrO2 with (110) faces, 6 layers of cations thick, at its crystal's own lattice, with n × (NH3 taken up) on each face of the cell. What changes is the number n."], "method": "Plane-wave PAW DFT in VASP 6.6.1, with static nuclei and a 600 eV cutoff, on a neutral periodic film of Zr12O24H6N2 with 14 Å of vacuum and a dipole correction. It was cut from the crystal's r²SCAN+rVV10 structure (indexed on a cell of 3.595, 3.595 and 5.204 Å at 90.0°, 90.0° and 90.0°), with a face of 5.084 × 5.204 Å at 90.0°. Energies are on a 2×2 k-mesh that is shifted off Γ. Levels are on a 2×2 one with Γ, which can miss a band's edge, and so are HSE06's energies, as differences from r²SCAN+rVV10's. One-shot HSE06 is HSE06's energy and levels on r²SCAN+rVV10's orbitals, without self-consistency. There is no vibrational energy, substrate or electrode. The learned potential PET-MAD, with an electrostatic term of ours, relaxed 483 arrangements of a face on 1 cut of the crystal, with the inside held, and then 48 whole films. It also relaxed 5 starts made from the forms that like films take at another thickness or strain, in a smaller cell or in a like compound. With steps from PET-MAD, r²SCAN+rVV10 relaxed 9 structures, and this is the lowest that keeps the phase. The others ended +0.00, +0.00, +0.03, +0.03, +0.09, -1.04, -1.38 and -2.04 eV from it. No larger cell was searched, and no other phase unless this film or a like one fell into it. Every atom was free, with no symmetry. The other functionals' values are single points on that structure and on its crystal's. By our own marks, a film keeps its phase if at most a twentieth of its middle layers' bonds break, as few are new, and as vectors they lie within 0.3 Å of the crystal's on average, and keep 40% of the differences between their lengths. A bond that moves by over 1.2 Å counts as broken.", "known_errors": ["r²SCAN+rVV10's adsorption energies of water, with no vibrations, against 10 heats measured on oxides' powders: 39% off on average (our mark is 25%), and 10 are too large in size; the changes between them are 59% off (mark 50%), and 26 of 33 go the right way. This missed our marks.", "r²SCAN+rVV10's adsorption energies of water and ammonia, with no vibrations, against 6 from thermal desorption off single faces of TiO2 and MgO: 24% off on average (our mark is 25%), and 5 are too large in size; the changes between them are 40% off (mark 50%), and 6 of 6 go the right way. This met our marks.", "r²SCAN+rVV10's surface energies with water, against 7 measured on powders: 62% off on average (our mark is 25%), and 0 are too large in size; the changes between them are 92% off (mark 50%), and 13 of 17 go the right way. This missed our marks.", "The crystals' ionisation energies in HSE06, one-shot or self-consistent, against 9 from photoemission on oxides and GaN: 7% off on average (our mark is 10%), and 3 are too large in size; the changes between them are 71% off (mark 50%), and 24 of 27 go the right way. This missed our marks.", "A search with twice the effort, from another seed, found a lower form, by over 0.02 J/m², in 3 of 34 films with an ending or moved ions that keep their phase. The largest gain was 0.09 J/m², or 8% of their mean surface energy.", "The records give the forms so found, but a film with no such start may have missed as much.", "With hydrogen on the faces, the levels depend on which of several nearly tied arrangements is lowest. In 33 of our first 94 watered films with several forms, those within 0.1 eV of each other differed by over 0.5 eV in the vacuum's step, and by up to 1.9 eV, or 30% of an ionisation energy.", "In PBEsol, Quantum ESPRESSO's energies for each area differ from VASP's by 1.1% on average, in 82 of our bare films.", "On average over the 319 of our bare ZrO2 films that had both, one-shot HSE06 differs from self-consistent HSE06 by 0.2% in the energy for each area, +0.05 eV (+0.6%) in the ionisation energy and +0.12 eV (+2.4%) in the gap."], "doubts": ["Some of these results are doubtful; see the notes after them."], "thickness_at_the_crystal's_density_nm": 1.53, "r²SCAN+rVV10_phase": "Of the 48 bonds that its middle has as cut, it has broken 0, and it has made 0 new. As vectors they lie 0.11 Å from the crystal's, and have 98% of the differences between their lengths. The coordination there is 6.6. So it keeps its phase. It is only metastable, as another film that was found lies 2.04 eV a cell (170 meV per cation) lower in r²SCAN+rVV10, at the same lattice. Of the 48 bonds that that one's middle has as cut, it has broken 6, and it has made 0 new. As vectors they lie 0.72 Å from the crystal's, and have 43% of the differences between their lengths. The coordination there is 6.7. So it has left its phase, as it was cut. Of the compound's crystals that we calculated, each turned and strained to fit, the nearest to its middle is monoclinic (P2₁/c), with the atoms a root-mean-square 0.13 Å off, and the next is non-polar orthorhombic (Pbcn), at 0.32 Å.", "energies": {"about": "The film's energy over that of its crystal and the gases, for the area of its two faces, so it's their mean. The cell takes up 2 NH3, as free molecules at 0 K.", "surface_energy_J_per_m2": {"r²SCAN+rVV10": 1.397, "r²SCAN": 1.266, "PBEsol": 1.154, "LDA": 1.132, "one-shot HSE06": 1.23, "HSE06": 1.226, "spread_as_percent_of_the_main_value": 19}, "the_compound's_usual_phase": "monoclinic (P2₁/c)", "the_film's_energy_over_that_phase's_crystal_and_the_gases_meV_per_cation": {"r²SCAN+rVV10": 445.3, "r²SCAN": 428.2, "PBEsol": 396.2, "LDA": 366.2, "one-shot HSE06": 435.1, "HSE06": 432.8}, "its_own_crystal's_part_of_that_meV_per_cation": {"r²SCAN+rVV10": 60.9, "r²SCAN": 79.8, "PBEsol": 78.7, "LDA": 54.7, "one-shot HSE06": 96.6, "HSE06": 95.3}, "coverage": "3.78 × (NH3 taken up) per nm²", "energy_of_the_change_from_the_bare_film_eV": {"for": "each (NH3 taken up)", "r²SCAN+rVV10": -1.222, "r²SCAN": -1.004, "PBEsol": -1.107, "LDA": -1.685, "one-shot HSE06": -0.916, "HSE06": -0.922, "methods_agree_on_the_sign": "yes"}}, "r²SCAN+rVV10_stress": {"about": "The film's stress beyond its crystal's, as the mean of its two faces. It's positive where a face would shrink, and x is along the cell's first axis.", "surface_stress_N_per_m": {"xx": -0.94, "yy": 0.67, "xy": -0.37}}, "levels_eV": {"the_top's_vacuum_over_the_bottom's": {"r²SCAN+rVV10": -0.05, "r²SCAN": -0.05, "PBEsol": -0.04, "LDA": -0.04, "HSE06": -0.06}, "about_the_edges": "Against the vacuum beside each face. The film's own edges are its last filled and first empty levels, wherever in the film they lie. The crystal's edges are those of the bulk, placed by the mean potential at the middle layers' cations, so they leave out surface states and confinement.", "the_film's_own_edges": {"r²SCAN+rVV10": {"top": {"ionisation_energy": 6.18, "electron_affinity": 2.04}, "bottom": {"ionisation_energy": 6.23, "electron_affinity": 2.09}, "gap": 4.13}, "one-shot HSE06": {"top": {"ionisation_energy": 6.9, "electron_affinity": 1.57}, "bottom": {"ionisation_energy": 6.95, "electron_affinity": 1.61}, "gap": 5.34}, "HSE06": {"top": {"ionisation_energy": 6.87, "electron_affinity": 1.64}, "bottom": {"ionisation_energy": 6.94, "electron_affinity": 1.7}, "gap": 5.24}}, "the_crystal's_edges": {"r²SCAN+rVV10": {"top": {"ionisation_energy": 6.67, "electron_affinity": 2.09}, "bottom": {"ionisation_energy": 6.72, "electron_affinity": 2.14}, "gap": 4.58}, "one-shot HSE06": {"top": {"ionisation_energy": 7.39, "electron_affinity": 1.6}, "bottom": {"ionisation_energy": 7.44, "electron_affinity": 1.65}, "gap": 5.79}, "HSE06": {"top": {"ionisation_energy": 7.38, "electron_affinity": 1.68}, "bottom": {"ionisation_energy": 7.44, "electron_affinity": 1.74}, "gap": 5.7}}, "change_in_the_crystal's_ionisation_energy_from_the_bare_film_as_the_faces'_mean": {"r²SCAN+rVV10": -1.39, "one-shot HSE06": -1.4, "HSE06": -1.43, "methods_agree_on_the_sign": "yes"}}, "r²SCAN+rVV10_structure": {"about": "Coordinations are Hoppe's effective ones, with their weighted bond lengths. An anion's charge is Bader's, with its hydrogens'. A face's anions are those down to 1.2 Å under its outer layer of cations.", "space_group_within_0.05_A": "P1", "its_cut_leaves_two_like_faces": true, "the_crystal": {"coordination": 6.7, "bond_A": 2.156, "bader_charge_e": 2.69, "anions": ["8 O on 4 cations at 2.23 Å, -1.34 e"]}, "layers_of_cations_from_the_top": {"coordination": [6.2, 6.4, 6.7, 6.5, 6.8, 6.2], "bond_A": [2.147, 2.148, 2.158, 2.152, 2.167, 2.14], "bader_charge_e": [2.64, 2.68, 2.68, 2.68, 2.68, 2.64]}, "spacings_between_them_A": [2.527, 2.566, 2.546, 2.546, 2.565], "their_changes_from_the_crystal's_percent": [-0.6, 1.0, 0.1, 0.2, 0.9], "each_face's_anions_and_any_foreign_ones_inside": {"top": ["1 NH2 on 2 cations at 2.33 Å, -0.62 e", "1 O on 2 cations at 2.04 Å, -1.27 e", "1 O on 3 cations at 2.16 Å, -1.36 e", "1 OH on 2 cations at 2.14 Å, -0.67 e"], "bottom": ["1 NH2 on 2 cations at 2.33 Å, -0.63 e", "1 O on 2 cations at 2.02 Å, -1.26 e", "1 O on 3 cations at 2.15 Å, -1.36 e", "1 OH on 2 cations at 2.14 Å, -0.68 e"]}, "cell_A": [[5.084, 0.0, 0.0], [0.0, 5.204, 0.0], [0.0, 0.0, 31.1]], "fractional_positions": {"H": "0.2272 0.7328 0.7748; 0.5823 0.9584 0.7587; 0.0189 0.5525 0.7497; 0.4104 0.5098 0.2512; 0.0209 0.0548 0.2387; 0.2379 0.7166 0.2252", "N": "0.1740 0.6751 0.7448; 0.2841 0.6616 0.2557", "O": "0.6594 0.8223 0.7421; 0.7606 0.2907 0.7366; 0.2144 0.2818 0.6759; 0.7511 0.7096 0.6644; 0.2400 0.7815 0.6605; 0.7299 0.2097 0.6558; 0.2463 0.2016 0.5861; 0.7493 0.7981 0.5811; 0.2470 0.6928 0.5801; 0.7666 0.3094 0.5770; 0.2581 0.8111 0.5007; 0.2497 0.3021 0.5006; 0.7510 0.1987 0.4989; 0.7524 0.7087 0.4971; 0.2479 0.7095 0.4208; 0.7451 0.3073 0.4199; 0.2538 0.2155 0.4163; 0.7310 0.7980 0.4110; 0.2248 0.7772 0.3414; 0.7323 0.2036 0.3411; 0.2394 0.2778 0.3330; 0.7043 0.6974 0.3206; 0.6743 0.2469 0.2602; 0.1541 0.1418 0.2550", "Zr": "0.5028 0.5080 0.7060; 0.9488 0.9966 0.7017; 0.0057 0.4878 0.6240; 0.4892 0.9759 0.6212; 0.0008 0.0074 0.5411; 0.5094 0.5074 0.5391; 0.0036 0.4978 0.4591; 0.5026 0.0013 0.4574; 0.0037 0.0092 0.3783; 0.4916 0.5076 0.3744; 0.4555 0.9953 0.2951; 0.9553 0.4327 0.2927"}}, "notes_on_the_results": {"doubts": ["Any faces with which it leaves its phase are passed over, so its faces needn't be those that it has at other thicknesses.", "The bare film that its change counts from is only metastable, 0.54 J/m² over one that has left the phase, in r²SCAN+rVV10.", "No barrier towards the lower film was calculated, so this one may only rest on a shoulder on the way there."]}, "run_times": ["a crystal's r²SCAN+rVV10 relaxation in VASP, with steps from PET-MAD, 10 runs (12 to 24 atoms): 274 to 1,537 s each on 16 vCPUs (AMD EPYC, Intel Xeon).", "a search of the faces with the learned potential PET-MAD, 5 runs (36 to 44 atoms): 187 to 489 s each on 16 vCPUs (AMD EPYC, Intel Xeon).", "a film's r²SCAN+rVV10 relaxation in VASP, with steps from PET-MAD, 12 runs (36 to 44 atoms): 430 to 2,009 s each on 16 vCPUs (AMD EPYC, Intel Xeon).", "relaxations with the learned potential PET-MAD, 7 runs (36 to 44 atoms): 46 to 83 s each on 8 vCPUs (AMD EPYC, Intel Xeon).", "a film's single points in VASP, in r²SCAN+rVV10, r²SCAN, PBEsol and the LDA, with Bader's charges by critic2, 2 runs (36 to 44 atoms): 605 to 645 s each on 16 vCPUs (AMD EPYC, Intel Xeon).", "a film's one-shot HSE06 single point in VASP, after one in r²SCAN+rVV10, 2 runs (36 to 44 atoms): 319 to 411 s each on 16 vCPUs (AMD EPYC).", "a film's HSE06 single point in VASP, after one in r²SCAN+rVV10, 2 runs (36 to 44 atoms): 2,732 to 3,993 s each on 32 vCPUs (AMD EPYC).", "a crystal's single points in VASP, in r²SCAN+rVV10, r²SCAN, PBEsol and the LDA, with Bader's charges by critic2 (12 atoms): 221 s on 8 vCPUs (AMD EPYC).", "a crystal's one-shot HSE06 single point in VASP, after one in r²SCAN+rVV10, 3 runs (12 atoms): 158 to 197 s each on 8 vCPUs (AMD EPYC).", "a crystal's HSE06 single point in VASP, after one in r²SCAN+rVV10 (12 atoms): 736 s on 16 vCPUs (AMD EPYC).", "a crystal's single points in VASP, in r²SCAN+rVV10, r²SCAN, PBEsol and the LDA, with Bader's charges by critic2, 2 runs (12 atoms): 155 to 179 s each on 16 vCPUs (AMD EPYC).", "a crystal's HSE06 single point in VASP, after one in r²SCAN+rVV10, 2 runs (12 atoms): 952 to 1,148 s each on 32 vCPUs (AMD EPYC).", "a molecule's r²SCAN+rVV10 relaxation in VASP, and its single points in the other functionals (4 atoms): 344 s on 16 vCPUs (Intel Xeon).", "a crystal's r²SCAN+rVV10 relaxation in VASP, with steps from PET-MAD, 2 runs (12 atoms): 330 to 446 s each on 8 vCPUs (Intel Xeon)."]}